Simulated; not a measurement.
{"formula": "C15H12S8", "space_group": "P2_1/c", "property": "relaxed structure and formation energy", "method": {"name": "r²SCAN+rVV10", "program": "dft", "known_error": "On molecular and organic crystals with hydrogen in our tests, none with a Hubbard U, it put 14 formation energies 0.1 eV per atom below their measured enthalpies, and made volumes 5% too small, on average. Its competing phases and elements may have used any of our builds. Put on one zero, their energies agreed within 0.13 meV per atom in nine of ten, but about one magnetic run in fifty ended in another state."}, "notes": ["The hull is built from a list of measured and predicted phases of these elements, in the same method. Most of those were relaxed by a learned potential and then loosely by DFT, which in a few left the potential's cell as it was.", "The formation energy leaves out zero-point energy, which matters with so much hydrogen.", "The cohesive energy is relative to free atoms, and not to free molecules.", "An organic compound can lie far above the hull and still keep, since its bonds change only over high barriers.", "The groups are judged by their atoms' distances, and leave out bonds to metals.", "A label such as C1 counts that element's sites, in the structure's order.", "The formation energy is relative to graphite, H₂ molecules and orthorhombic S₈.", "Our list of phases has no other structure of this formula, so none was compared."], "caution": "Some of these results are doubtful; see the notes after them.", "values": {"formation_energy_eV_per_atom": 0.07, "energy_above_hull_meV_per_atom": 180, "cohesive_energy_eV_per_atom": 4.74, "band_gap_eV": 1.8, "gap_is_direct": true, "least_direct_gap_eV": 1.8, "density_g_per_cm3": 1.68, "volume_Å3_per_atom": 12.69, "magnetic_order": "none", "covalent_groups_of_non_metals_per_formula_unit": {"CS2": 1, "C14H12S6": 1}, "dimensions_of_bonding": 0, "is_polar": false, "nearest_neighbours_Å": {"C–H": 1.09, "C–C": 1.35, "C–S": 1.55}, "neighbours": {"C1": "2 S at 1.55 Å (180° apart)", "C2 and C7": "3 H at 1.09 to 1.10 Å and 1 C at 1.49 Å", "C3, C4, C6 and C8": "2 C at 1.37 to 1.49 Å (114 to 129° apart) and 1 S at 1.73 to 1.76 Å", "C5": "1 C at 1.35 Å and 2 S at 1.76 Å", "H1, H2, H3, H4, H5 and H6": "1 C at 1.09 to 1.10 Å", "S1": "1 C at 1.55 Å", "S2, S3 and S4": "2 C at 1.73 to 1.76 Å (94 to 100° apart)"}, "lowest_mixture_of_other_formulas": [{"formula": "CH4", "space_group": "I-43m", "share_of_atoms": 0.429, "formation_energy_eV_per_atom": -0.258, "structure_is_from": "the Materials Project"}, {"formula": "C", "share_of_atoms": 0.343}, {"formula": "S", "share_of_atoms": 0.229}], "energy_above_that_mixture_meV_per_atom": 180}, "structure": {"cell": {"a": 8.739, "b": 6.86, "c": 14.821, "beta": 91.6}, "sites": [["C", "2a", 0, 0, 0], ["C", "4e", 0.0096, 0.1219, 0.3214], ["C", "4e", 0.1768, 0.1286, 0.3047], ["C", "4e", 0.2968, 0.1393, 0.3662], ["C", "4e", 0.4308, 0.5021, 0.019], ["C", "4e", 0.4364, 0.1319, 0.2337], ["C", "4e", 0.4344, 0.6281, 0.3295], ["C", "4e", 0.443, 0.1416, 0.3261], ["H", "4e", 0.0104, 0.5571, 0.1126], ["H", "4e", 0.0525, 0.5356, 0.2296], ["H", "4e", 0.0422, 0.7673, 0.1787], ["H", "4e", 0.341, 0.5403, 0.3002], ["H", "4e", 0.39, 0.7746, 0.3414], ["H", "4e", 0.4684, 0.5653, 0.3947], ["S", "4e", 0.1078, 0.6363, 0.4474], ["S", "4e", 0.2473, 0.1262, 0.1969], ["S", "4e", 0.2773, 0.1483, 0.4838], ["S", "4e", 0.3862, 0.6568, 0.1092]], "relaxed_in": "r²SCAN+rVV10", "before_relaxation": {"source": "a measured one from the Crystallography Open Database", "space_group": "P2_1/c", "cell": {"a": 8.831, "b": 7.157, "c": 15.003, "beta": 91.76}, "sites": [["C", "2a", 0, 0, 0], ["C", "4e", 0.0126, 0.1044, 0.3209], ["C", "4e", 0.1798, 0.1136, 0.3053], ["C", "4e", 0.2973, 0.1254, 0.3659], ["C", "4e", 0.4317, 0.5033, 0.0183], ["C", "4e", 0.4363, 0.1221, 0.2364], ["C", "4e", 0.4355, 0.6232, 0.3269], ["C", "4e", 0.4418, 0.1304, 0.3271], ["H", "4e", 0.0034, 0.5776, 0.1174], ["H", "4e", 0.0323, 0.5076, 0.2155], ["H", "4e", 0.0333, 0.7222, 0.1945], ["H", "4e", 0.3562, 0.5425, 0.3046], ["H", "4e", 0.3971, 0.7481, 0.3322], ["H", "4e", 0.4711, 0.5799, 0.3843], ["S", "4e", 0.1098, 0.6252, 0.4503], ["S", "4e", 0.2491, 0.1124, 0.1989], ["S", "4e", 0.277, 0.1364, 0.4826], ["S", "4e", 0.3888, 0.651, 0.1082]]}}, "measured": ["Measured at an unlisted temperature: a = 8.831 Å, b = 7.157 Å, c = 15.003 Å and β = 91.76° (Sun et al., RSC Adv., 2016; COD 7226277). The relaxed volume is 6.3% smaller. In the measured cell, the relaxed fractional coordinates put every atom but H within 0.13 Å of its measured place, and every H within 0.41 Å. A measured place of H is often rough, above all where it was found with X-rays, which hardly see H and put it too near the atom that it is bonded to."], "notes_on_the_results": {"notes": ["DFT reaches this structure both by itself and after a learned potential has taken the relaxation's first steps. No distortion of lower symmetry was looked for, except any that an order of spins or orbitals brings, so the crystal may be unstable against one.", "Its volume ends 6% smaller than in the measured structure from which it began. The calculation leaves out thermal and zero-point expansion.", "The strongest bonds, judged by their lengths, form separate C₁₄H₁₂S₆ and CS₂ groups, and the shortest contact between those is H–H at 2.45 Å. That joins two of one kind of part, and not parts of different kinds. Between atoms other than H it is C–C at 3.34 Å.", "No moments survive from a start with parallel spins.", "The band gap is direct, at the zone-boundary point k = (0.5, 0, 0). The valence bands are as high at Γ, to within 0.01 eV. Here k is in the reciprocal axes of the conventional cell.", "In our tests on crystals of molecules, so narrow a gap in r²SCAN+rVV10 was typically 25 to 40% narrower than HSE06's, which may itself be too narrow."]}, "run_times": {"relaxation_and_ground_state": ["The learned potential PET-MAD, first guess at the structure, which DFT may not use (70 atoms): 30 s on 4 vCPUs (Intel Xeon).", "r²SCAN+rVV10 single point, 2 runs (70 atoms, 12 k-points, spin-polarised): 28 to 39 s each on 16 vCPUs (Intel Xeon).", "r²SCAN+rVV10 relaxation, 5 runs (70 atoms): from 21 s (12 k-points, 2 steps) to 58 s (12 k-points, 12 steps) on 16 vCPUs (Intel Xeon), summing to 2.8 min.", "r²SCAN+rVV10 single point with band energies, 3 runs (70 atoms, 12 k-points): from 18 s (bands at 11 k-points) to 58 s (bands at 37 k-points) on 16 vCPUs (Intel Xeon), summing to 2.0 min.", "Together these used 97 vCPU-minutes."]}}